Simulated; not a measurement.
{"series": "Loss of CF3 from In(CF3)Z2 as a radical, in the gas", "what_changes": "the ligand Z, which stays", "about": "These values are gathered from the members' own records, and the series may have further members that aren't given here. A pair of members is compared in the methods that have both. The methods disagree on it if two put it in opposite orders, each by more than any stated margin, and it's otherwise too close to tell if one is within that margin. Signs are counted likewise. A percentage is null where the mean size is within the margin. Agreement between methods doesn't show that they're right.", "quantities": [{"quantity": "the reaction's enthalpy at 298 K, in kJ/mol", "methods_and_checks": ["Single points, in Gaussian bases, on PBE0-D3(BJ) structures, with shared vibrational and spin–orbit terms. CCSD(T) is in a triple-zeta basis, with MP2's correction to quadruple zeta. A member may never have been made. The check that follows covers only the members that are marked as within it. On 36 measured main-group bond enthalpies (nearly all to H, halogens or alkyls, and none of them to Ga or In), ωB97M-V is off by a mean of 10 kJ/mol (3.1%), and passes the marks that were set beforehand."], "members": [{"member": "InH2(CF3) (Z = H)", "ωB97M-V": 273.7, "PBE0-D3(BJ)": 249.3, "r²SCAN-D4": 240.8, "ωB97M(2)": 269.2, "CCSD(T)": 266.6}, {"member": "InMe2(CF3) (Z = Me)", "ωB97M-V": 281.0, "PBE0-D3(BJ)": 255.2, "r²SCAN-D4": 245.9, "ωB97M(2)": 276.0, "CCSD(T)": 273.4}, {"member": "In(CF3)3 (Z = CF3, trifluoromethyl)", "ωB97M-V": 246.6, "PBE0-D3(BJ)": 221.6, "r²SCAN-D4": 211.2, "ωB97M(2)": 243.1, "CCSD(T)": 239.4}, {"member": "In(CF3)Cl2 (Z = Cl)", "ωB97M-V": 234.8, "PBE0-D3(BJ)": 211.2, "r²SCAN-D4": 203.9, "ωB97M(2)": 231.0, "CCSD(T)": 227.9}], "agreement": {"margin": 4.0, "all methods": {"on_each_member's_sign": {"agree": 4, "disagree": 0}, "on_each_pair's_order": {"agree": 6, "disagree": 0}}, "PBE0-D3(BJ) against ωB97M-V": {"on_each_member's_sign": {"agree": 4, "disagree": 0}, "on_each_pair's_order": {"agree": 6, "disagree": 0}, "mean_difference": -24.7, "mean_absolute_difference_as_percent_of_the_mean_size": 9.5, "mean_absolute_difference_in_changes_between_members_as_percent_of_their_mean_size": 4.3}, "r²SCAN-D4 against ωB97M-V": {"on_each_member's_sign": {"agree": 4, "disagree": 0}, "on_each_pair's_order": {"agree": 6, "disagree": 0}, "mean_difference": -33.6, "mean_absolute_difference_as_percent_of_the_mean_size": 13.0, "mean_absolute_difference_in_changes_between_members_as_percent_of_their_mean_size": 9.5}, "ωB97M(2) against ωB97M-V": {"on_each_member's_sign": {"agree": 4, "disagree": 0}, "on_each_pair's_order": {"agree": 6, "disagree": 0}, "mean_difference": -4.2, "mean_absolute_difference_as_percent_of_the_mean_size": 1.6, "mean_absolute_difference_in_changes_between_members_as_percent_of_their_mean_size": 3.1}, "CCSD(T) against ωB97M-V": {"on_each_member's_sign": {"agree": 4, "disagree": 0}, "on_each_pair's_order": {"agree": 6, "disagree": 0}, "mean_difference": -7.2, "mean_absolute_difference_as_percent_of_the_mean_size": 2.8, "mean_absolute_difference_in_changes_between_members_as_percent_of_their_mean_size": 1.3}}}, {"quantity": "the length of the bond that breaks, in Å", "methods_and_checks": ["Relaxed in PBE0-D3(BJ), in the DFT code. On 33 measured gas-phase bond lengths, PBE0-D3(BJ) is off by a mean of 0.009 Å (0.5%), and passes the marks that were set beforehand."], "members": [{"member": "InH2(CF3) (Z = H)", "PBE0-D3(BJ)": 2.229}, {"member": "InMe2(CF3) (Z = Me)", "PBE0-D3(BJ)": 2.245}, {"member": "In(CF3)3 (Z = CF3, trifluoromethyl)", "PBE0-D3(BJ)": 2.219}, {"member": "In(CF3)Cl2 (Z = Cl)", "PBE0-D3(BJ)": 2.21}]}]}